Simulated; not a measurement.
{"material": "amorphous Ti₀.₈Zn₀.₂O₁.₈ on monolayer WS₂", "family": "amorphous insulators on monolayer channels", "design": {"channel": "WS2", "host": "Ti", "guest": "Zn", "share": 0.2, "nitrogen": 0}, "what": "one cell of amorphous Ti₀.₈Zn₀.₂O₁.₈", "formula": "Ti32Zn8O72", "method": "Quenched from the melt with the learned potential PET-MAD, which also gave the vibrations, and relaxed with its cell in r²SCAN (our DFT code). The gap with vibrations is from one snapshot, so its difference from the gap at rest is noisy. A gap is at Γ. It passes over one filled level for every 20 anions, and up to as many empty ones that are spread over fewer than ten atoms. The number of empty levels that are passed over is 2 in r²SCAN, 2 in HSE06, and in dielectric-dependent PBE0 2 at rest and 4 in the snapshot. So those four gaps may not all end on the same level. With 2 empty levels passed over in each, and the same filled ones, the gaps would be 3.29, 4.51, 5.11 and 4.78 eV. Our DFT code is version 0.2.0, and VASP is version 6.6.1, in our patched build r10. PET-MAD gives forces in two ways, as the gradient of its energy and by a quicker direct prediction, which needn't agree with it. This cell was quenched with the gradient, and the glasses in the method's own check against measurements with the direct forces. The optical permittivity is from r²SCAN in VASP.", "check_against_measurements": {"summary": "This method failed its check, against 20 barriers for holes by photoemission on MoS₂ and WS₂ of one or more layers. A change of insulator was 1.31 eV off (root mean square), where 0.5 was allowed and predicting no change gives 1.28. The values were 1.0 eV off, and the worst, one each of TiO₂ and ZnO, 2.5 eV. Three changes of channel on silica were 0.95 eV off, against 0.57. Six conduction edges by internal photoemission were from 0.4 eV too low to 1.4 eV too high. These figures are from before hydrogen was tethered to the anions in the melt. The channel's gap, which the barrier for electrons subtracts, is unchecked, as are the density, the permittivity and the bonds.", "properties": {}}, "caveats": ["By our own rule, a cell is partly crystallised if its cations' strongest Bragg peak is over half a perfect crystal's. Glassy ones have 0.15 to 0.4 of it, and some lie between.", "The hybrid's gaps of these glasses can miss those of real films by about 2 eV either way. Silica's is 9.9 eV against a measured 8.9 (Afanas'ev and Stesmans, 2000)."], "quench_ps": 14.1, "partly_crystallised": false, "density_g_cm3": 3.481, "optical_permittivity_zz": 4.297, "gap_ev": {"r2scan": 3.285, "hse06": 4.513, "dielectric_dependent_pbe0": 5.113, "dielectric_dependent_pbe0_with_vibrations": 4.904}, "cations": {"Ti": {"anions_around": 5.062, "median_bond_angstrom": 1.907}, "Zn": {"anions_around": 4.0, "median_bond_angstrom": 1.97}}, "largest_force_left_ev_angstrom": 0.048, "structure_from_learned_potential": {"lattice_angstrom": [[11.533, 0.0, 0.0], [0.0, 11.533, 0.0], [0.0, 0.0, 11.533]], "sites_fractional": [["O", 0.4848, 0.2731, 0.1856], ["O", 0.6952, 0.8039, 0.8157], ["O", 0.418, 0.1118, 0.3661], ["O", 0.8839, 0.46, 0.7299], ["Ti", 0.3666, 0.1435, 0.8316], ["Ti", 0.7686, 0.3996, 0.6487], ["Ti", 0.2765, 0.408, 0.77], ["Ti", 0.5552, 0.3697, 0.2865], ["O", 0.6505, 0.4211, 0.7824], ["O", 0.1054, 0.9813, 0.0971], ["O", 0.8322, 0.0043, 0.762], ["Ti", 0.297, 0.9091, 0.7919], ["O", 0.2086, 0.5331, 0.4099], ["O", 0.8511, 0.7746, 0.0158], ["O", 0.7479, 0.241, 0.6649], ["Zn", 0.0629, 0.3245, 0.9292], ["Ti", 0.9872, 0.6962, 0.9542], ["O", 0.9611, 0.8426, 0.8475], ["O", 0.713, 0.7436, 0.2346], ["Ti", 0.3937, 0.3362, 0.045], ["O", 0.6506, 0.2651, 0.3684], ["Ti", 0.0868, 0.2151, 0.3131], ["O", 0.5488, 0.3653, 0.9966], ["Ti", 0.0545, 0.8822, 0.2411], ["O", 0.5548, 0.6802, 0.6522], ["O", 0.3391, 0.6887, 0.5114], ["Ti", 0.9794, 0.0698, 0.0792], ["O", 0.4743, 0.8863, 0.569], ["O", 0.0849, 0.9789, 0.3514], ["O", 0.1245, 0.7733, 0.5527], ["O", 0.5614, 0.7023, 0.0742], ["O", 0.7787, 0.0728, 0.5059], ["O", 0.5702, 0.6706, 0.4153], ["Ti", 0.2932, 0.4968, 0.2797], ["O", 0.0224, 0.647, 0.7933], ["O", 0.3381, 0.7237, 0.0068], ["O", 0.0269, 0.5599, 0.5505], ["O", 0.7041, 0.8181, 0.5759], ["O", 0.4817, 0.8079, 0.2863], ["Ti", 0.8874, 0.1392, 0.8443], ["Ti", 0.7918, 0.9458, 0.6146], ["Ti", 0.4439, 0.7797, 0.4523], ["O", 0.2042, 0.8075, 0.2322], ["Zn", 0.8423, 0.6585, 0.2939], ["O", 0.4026, 0.9941, 0.1396], ["O", 0.9774, 0.1764, 0.6887], ["O", 0.6126, 0.011, 0.3108], ["O", 0.9318, 0.8694, 0.6063], ["Ti", 0.6323, 0.303, 0.8856], ["O", 0.2088, 0.7803, 0.7807], ["Ti", 0.4757, 0.7231, 0.9437], ["Ti", 0.5388, 0.5307, 0.7209], ["Zn", 0.2587, 0.0521, 0.0806], ["O", 0.1086, 0.7406, 0.0347], ["O", 0.2902, 0.0109, 0.9088], ["O", 0.5, 0.5947, 0.8592], ["O", 0.2099, 0.5348, 0.6737], ["Ti", 0.3323, 0.2364, 0.2925], ["Ti", 0.1966, 0.618, 0.5383], ["O", 0.2963, 0.3742, 0.168], ["Zn", 0.9646, 0.4584, 0.4196], ["Ti", 0.3894, 0.0336, 0.5241], ["O", 0.1634, 0.5596, 0.1799], ["Ti", 0.774, 0.8541, 0.1333], ["O", 0.4535, 0.8385, 0.8201], ["O", 0.6621, 0.5044, 0.5862], ["O", 0.1068, 0.3976, 0.7945], ["Zn", 0.1403, 0.1318, 0.6627], ["O", 0.9017, 0.5113, 0.2705], ["O", 0.268, 0.2387, 0.7509], ["O", 0.9793, 0.1635, 0.1994], ["Ti", 0.4532, 0.969, 0.2749], ["Ti", 0.6771, 0.6593, 0.5271], ["O", 0.2384, 0.0652, 0.5409], ["O", 0.8677, 0.3573, 0.5205], ["Ti", 0.0179, 0.4792, 0.161], ["O", 0.8199, 0.6484, 0.4676], ["O", 0.5245, 0.1966, 0.8222], ["O", 0.637, 0.985, 0.6932], ["Ti", 0.8021, 0.8891, 0.896], ["Ti", 0.56, 0.6689, 0.2266], ["Zn", 0.9616, 0.7448, 0.4874], ["Ti", 0.8925, 0.2002, 0.5525], ["Ti", 0.0328, 0.5185, 0.7097], ["Ti", 0.5785, 0.8413, 0.7074], ["O", 0.0208, 0.163, 0.93], ["O", 0.3773, 0.0332, 0.7096], ["O", 0.2303, 0.2658, 0.3987], ["O", 0.9739, 0.7661, 0.3177], ["Ti", 0.2343, 0.6993, 0.13], ["O", 0.2194, 0.1609, 0.2117], ["O", 0.958, 0.5673, 0.0334], ["Ti", 0.065, 0.8329, 0.7241], ["O", 0.9015, 0.9427, 0.1741], ["O", 0.7785, 0.2415, 0.9001], ["O", 0.69, 0.9165, 0.0235], ["O", 0.1403, 0.9709, 0.7252], ["Ti", 0.6334, 0.1199, 0.4189], ["O", 0.5293, 0.1281, 0.5424], ["O", 0.3196, 0.4186, 0.9166], ["O", 0.5999, 0.5131, 0.2375], ["O", 0.3491, 0.1996, 0.9886], ["Zn", 0.177, 0.9159, 0.4703], ["O", 0.3459, 0.9147, 0.4079], ["O", 0.0328, 0.3555, 0.0784], ["Zn", 0.6098, 0.147, 0.6855], ["O", 0.003, 0.1779, 0.4512], ["O", 0.4165, 0.4011, 0.3542], ["O", 0.8596, 0.0344, 0.9661], ["O", 0.417, 0.4408, 0.6924], ["O", 0.0556, 0.3657, 0.3039], ["O", 0.3761, 0.6152, 0.2242]]}, "structure_after_r2scan": {"lattice_angstrom": [[11.355, -0.032, 0.146], [-0.032, 11.752, 0.108], [0.146, 0.108, 11.465]], "sites_fractional": [["O", 0.4861, 0.2762, 0.1828], ["O", 0.691, 0.8038, 0.818], ["O", 0.4215, 0.1108, 0.3625], ["O", 0.8781, 0.4634, 0.7314], ["Ti", 0.3655, 0.1426, 0.8324], ["Ti", 0.7688, 0.4024, 0.6433], ["Ti", 0.2729, 0.4035, 0.7676], ["Ti", 0.5581, 0.3712, 0.2821], ["O", 0.6483, 0.4184, 0.7793], ["O", 0.1097, 0.9844, 0.0988], ["O", 0.8283, 0.0041, 0.7636], ["Ti", 0.2961, 0.9113, 0.7948], ["O", 0.2072, 0.5272, 0.4142], ["O", 0.8484, 0.7792, 0.0206], ["O", 0.7435, 0.2453, 0.6585], ["Zn", 0.0585, 0.3216, 0.9306], ["Ti", 0.9846, 0.6989, 0.9592], ["O", 0.9571, 0.8384, 0.8456], ["O", 0.7134, 0.7419, 0.2343], ["Ti", 0.3921, 0.3343, 0.0432], ["O", 0.6527, 0.266, 0.3633], ["Ti", 0.086, 0.2207, 0.311], ["O", 0.5488, 0.363, 0.9906], ["Ti", 0.0575, 0.8817, 0.2408], ["O", 0.5576, 0.6783, 0.6555], ["O", 0.3371, 0.6891, 0.5033], ["Ti", 0.9808, 0.0691, 0.0824], ["O", 0.4686, 0.8824, 0.5703], ["O", 0.0838, 0.9738, 0.3526], ["O", 0.125, 0.7729, 0.5558], ["O", 0.5632, 0.7006, 0.0707], ["O", 0.7788, 0.0761, 0.5063], ["O", 0.5698, 0.6728, 0.4137], ["Ti", 0.2933, 0.4949, 0.2809], ["O", 0.0225, 0.6442, 0.8016], ["O", 0.3364, 0.7194, 0.0061], ["O", 0.0259, 0.5635, 0.5554], ["O", 0.7035, 0.8207, 0.5714], ["O", 0.4843, 0.811, 0.2809], ["Ti", 0.89, 0.1331, 0.846], ["Ti", 0.7909, 0.9465, 0.6124], ["Ti", 0.444, 0.7826, 0.4476], ["O", 0.2101, 0.8086, 0.2336], ["Zn", 0.843, 0.6586, 0.2947], ["O", 0.4114, 0.0003, 0.1358], ["O", 0.9772, 0.174, 0.6889], ["O", 0.6202, 0.0118, 0.3072], ["O", 0.933, 0.8736, 0.6049], ["Ti", 0.633, 0.2986, 0.8805], ["O", 0.2086, 0.7823, 0.7828], ["Ti", 0.4767, 0.7179, 0.9401], ["Ti", 0.5379, 0.5278, 0.7214], ["Zn", 0.2637, 0.0576, 0.0839], ["O", 0.1034, 0.7463, 0.0435], ["O", 0.2915, 0.0106, 0.9119], ["O", 0.4964, 0.5884, 0.8613], ["O", 0.2111, 0.537, 0.6763], ["Ti", 0.3351, 0.2355, 0.2957], ["Ti", 0.1953, 0.6164, 0.5396], ["O", 0.2965, 0.3774, 0.1675], ["Zn", 0.9752, 0.4638, 0.4229], ["Ti", 0.3914, 0.0298, 0.5252], ["O", 0.1626, 0.5605, 0.1825], ["Ti", 0.7714, 0.8585, 0.1375], ["O", 0.4506, 0.8347, 0.8199], ["O", 0.6613, 0.5054, 0.5817], ["O", 0.1013, 0.3939, 0.7912], ["Zn", 0.1422, 0.1298, 0.6633], ["O", 0.9005, 0.5123, 0.2775], ["O", 0.2656, 0.2354, 0.7514], ["O", 0.9806, 0.165, 0.1988], ["Ti", 0.4593, 0.9712, 0.2714], ["Ti", 0.6755, 0.6612, 0.5268], ["O", 0.2381, 0.0625, 0.539], ["O", 0.8772, 0.3584, 0.5219], ["Ti", 0.0151, 0.4812, 0.1621], ["O", 0.8227, 0.6538, 0.4703], ["O", 0.5244, 0.1953, 0.8176], ["O", 0.634, 0.9818, 0.6907], ["Ti", 0.7979, 0.8891, 0.8972], ["Ti", 0.5581, 0.6672, 0.2243], ["Zn", 0.9621, 0.7506, 0.4882], ["Ti", 0.8915, 0.2021, 0.5544], ["Ti", 0.0297, 0.5203, 0.7158], ["Ti", 0.5775, 0.8386, 0.7059], ["O", 0.0231, 0.1623, 0.9328], ["O", 0.3779, 0.0339, 0.7101], ["O", 0.2286, 0.2648, 0.4017], ["O", 0.9759, 0.7645, 0.3167], ["Ti", 0.2317, 0.7003, 0.1324], ["O", 0.2222, 0.1648, 0.2133], ["O", 0.9522, 0.5723, 0.0397], ["Ti", 0.0669, 0.8329, 0.7236], ["O", 0.9012, 0.944, 0.1786], ["O", 0.7794, 0.2356, 0.8977], ["O", 0.6859, 0.9178, 0.0262], ["O", 0.1407, 0.9706, 0.7281], ["Ti", 0.6375, 0.1211, 0.413], ["O", 0.5313, 0.1236, 0.5389], ["O", 0.3137, 0.413, 0.9138], ["O", 0.6024, 0.5146, 0.2344], ["O", 0.3455, 0.1991, 0.9899], ["Zn", 0.1772, 0.915, 0.4712], ["O", 0.3484, 0.9171, 0.4055], ["O", 0.0261, 0.3608, 0.0783], ["Zn", 0.6122, 0.1416, 0.6821], ["O", 0.0023, 0.1772, 0.4488], ["O", 0.4179, 0.3992, 0.3536], ["O", 0.8644, 0.0281, 0.9674], ["O", 0.4165, 0.4395, 0.6886], ["O", 0.0576, 0.3691, 0.3028], ["O", 0.3779, 0.6149, 0.2275]]}, "run_times": ["r²SCAN and HSE06 on the channel in our DFT code, 2 runs (3 to 12 atoms): 22 to 28 s each on 16 vCPUs (AMD EPYC, Intel Xeon).", "melt and quench of the film with PET-MAD, 16 runs (138 atoms): 922 to 3,727 s each on 4 vCPUs (AMD EPYC, Intel Xeon).", "relaxation of the sheet on the film with PET-MAD and D3, 16 runs (174 atoms): 472 to 1,337 s each on 4 vCPUs (AMD EPYC).", "r²SCAN+rVV10 relaxation of the stack in our DFT code, 15 runs (174 atoms): 68 to 162 s each on 16 vCPUs (AMD EPYC, Intel Xeon).", "melt, quench and vibrations of the glass with PET-MAD, on its energy's gradient, 6 runs (112 atoms): 3,779 to 4,234 s each on 4 vCPUs (AMD EPYC).", "r²SCAN relaxation of the glass in our DFT code, 6 runs (112 atoms): 154 to 722 s each on 16 vCPUs (AMD EPYC).", "levels of the glass in our DFT code, once with HSE06 and twice with dielectric-dependent PBE0, 6 runs (112 atoms): 356 to 622 s each on 16 vCPUs (AMD EPYC).", "r²SCAN+rVV10 relaxation of the stack in our DFT code, with no result as it stopped with an error, 2 runs: 133 to 184 s each on 16 vCPUs (AMD EPYC)."]}